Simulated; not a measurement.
{"formula": "Mn2FeGa3", "space_group": "Cmce", "property": "relaxed structure and formation energy", "method": {"name": "r²SCAN", "program": "dft", "known_error": "On magnetic metals in our tests, it missed measured formation enthalpies by 0.08 eV per atom and volumes by 2% on average. Its competing phases and elements may have used any of our builds. Put on one zero, their energies agreed within 0.13 meV per atom in nine of ten, but about one magnetic run in fifty ended in another state."}, "notes": ["A learned potential took the relaxation's first steps, and DFT finished it. No distortion of lower symmetry was looked for, except any that an order of spins or orbitals brings, so the crystal may be unstable against one.", "The hull is built from a list of measured and predicted phases of these elements, in the same method. Most of those were relaxed by a learned potential and then loosely by DFT, which in a few left the potential's cell as it was.", "In our tests the cohesive energies of 22 transition metals missed by 0.4 eV per atom on average, and a compound carries its elements' errors in proportion.", "The states at the Fermi level are averaged over about 0.1 eV.", "A label such as Mn1 counts that element's sites, in the structure's order.", "The formation energy is relative to antiferromagnetic δ-Mn (lower in r²SCAN than its usual form), ferromagnetic bcc Fe and α-Ga.", "Our list of phases has no other structure of this formula, so none was compared.", "r²SCAN puts the magnetic metals Cr, Fe and Co too low in energy beside many of their compounds, so one that has been made can seem unstable, most of all where that element is among its competing phases. In our tests, the formation energies of CoSb, Co₂P, Zr₂Co, HfCo₂, FeGe, FeSi and Cr₃Si lay about 0.1 to 0.2 eV per atom above measured ones, but those of Pt's alloys with Cr or Fe (CrPt₃, FePt, FePt₃ and Fe₃Pt) lay about as far below.", "r²SCAN can give a metal moments that are too large, or that the real one lacks, and can choose the wrong order.", "r²SCAN's large moments on Mn made several metals' volumes over 5% too large in our tests."], "values": {"formation_energy_eV_per_atom": -0.193, "energy_above_hull_meV_per_atom": 6, "cohesive_energy_eV_per_atom": 3.47, "band_gap_eV": 0.0, "states_at_fermi_level_per_eV_per_atom": 0.28, "unenhanced_sommerfeld_coefficient_mJ_per_K2_per_mol_of_atoms": 0.65, "density_g_per_cm3": 7.58, "volume_Å3_per_atom": 13.68, "magnetic_order": "antiferromagnetic", "kind_of_order_is_decided_in_this_method": true, "net_moment_μB_per_formula_unit": 0.0, "dimensions_of_bonding": 3, "is_polar": false, "nearest_neighbours_Å": {"Fe–Ga": 2.64, "Mn–Ga": 2.65}, "neighbours": {"Mn1": "8 Ga (4 at 2.66, 2 at 2.67 and 2 at 2.68 Å), 2 Fe at 2.72 and 2.77 Å and 2 Mn at 2.73 and 2.76 Å [cuboctahedron]", "Mn2": "8 Ga (4 at 2.65, 2 at 2.68 and 2 at 2.69 Å), 1 Fe at 2.68 Å and 3 Mn (1 at 2.73, 1 at 2.74 and 1 at 2.76 Å) [cuboctahedron]", "Fe": "8 Ga (2 at 2.64, 2 at 2.65 and 4 at 2.69 Å), 1 Fe at 2.65 Å and 3 Mn (1 at 2.68, 1 at 2.72 and 1 at 2.77 Å) [cuboctahedron]", "Ga1": "6 Mn (2 at 2.66, 2 at 2.67 and 2 at 2.69 Å), 2 Fe at 2.69 Å and 4 Ga at 2.72 Å [cuboctahedron]", "Ga2": "3 Fe (1 at 2.64, 1 at 2.65 and 1 at 2.69 Å), 5 Mn (2 at 2.65, 1 at 2.66 and 2 at 2.68 Å) and 4 Ga (1 at 2.71, 2 at 2.72 and 1 at 2.73 Å) [cuboctahedron]"}, "lowest_mixture_of_other_formulas": [{"formula": "MnGa", "space_group": "P4/mmm", "share_of_atoms": 0.615, "formation_energy_eV_per_atom": -0.236, "structure_is_from": "the Materials Project"}, {"formula": "MnFe6Ga6", "space_group": "Immm", "share_of_atoms": 0.333, "formation_energy_eV_per_atom": -0.147, "structure_is_from": "Alexandria"}, {"formula": "FeGa3", "space_group": "P4_2/mnm", "share_of_atoms": 0.051, "formation_energy_eV_per_atom": -0.103, "structure_is_from": "the Materials Project"}], "energy_above_that_mixture_meV_per_atom": 6}, "structure": {"cell": {"a": 7.385, "b": 7.688, "c": 11.566}, "sites": [["Mn", "8f", 0, 0.1235, 0.2496], ["Mn", "8f", 0, 0.1298, 0.919], ["Fe", "8f", 0, 0.1214, 0.5811], ["Ga", "8e", 0.25, 0.3739, 0.25], ["Ga", "16g", 0.2495, 0.1239, 0.0833]], "relaxed_in": "r²SCAN", "before_relaxation": {"source": "a calculated one from the Alexandria database", "space_group": "Cmce", "cell": {"a": 7.356, "b": 7.58, "c": 11.366}, "sites": [["Mn", "8f", 0, 0.1249, 0.2494], ["Mn", "8f", 0, 0.1271, 0.9183], ["Fe", "8f", 0, 0.124, 0.5817], ["Ga", "8e", 0.25, 0.3748, 0.25], ["Ga", "16g", 0.2494, 0.1246, 0.0833]]}}, "run_times": {"relaxation_and_ground_state": ["The learned potential PET-OMat, first guess at the structure, which DFT may not use (24 atoms): 9 s on 4 vCPUs (AMD EPYC).", "r²SCAN single point, 31 runs (spin-polarised): from 16 s (24 atoms, 30 k-points) to 7.2 min (24 atoms, 100 k-points, light settings) on 4 vCPUs, summing to 51 min.", "r²SCAN single point, 5 runs (spin-polarised): from 16 s (24 atoms, 100 k-points, light settings) to 71 s (48 atoms, 150 k-points) on 16 vCPUs (AMD EPYC), summing to 2.8 min.", "r²SCAN relaxation, 3 runs (spin-polarised): from 46 s (24 atoms, 144 k-points, 7 steps) to 72 s (24 atoms, 300 k-points, 5 steps) on 16 vCPUs (AMD EPYC), summing to 3.1 min.", "r²SCAN single point, with its SCF unconverged (48 atoms, 72 k-points, spin-polarised, light settings): 5.5 min on 16 vCPUs (AMD EPYC).", "r²SCAN single point (48 atoms, 72 k-points, spin-polarised, light settings): 5.8 min on 32 vCPUs (AMD EPYC).", "r²SCAN relaxation, with its SCF unconverged (48 atoms, 72 k-points, spin-polarised): 14 min on 16 vCPUs (AMD EPYC).", "r²SCAN relaxation (48 atoms, 72 k-points, spin-polarised, 9 steps): 74 min on 32 vCPUs (AMD EPYC).", "r²SCAN single point with band energies (48 atoms, 150 k-points, bands at 102 k-points, spin-polarised): 2.9 min on 16 vCPUs (Intel Xeon 6975P-C).", "Together these used 54 vCPU-hours."]}}